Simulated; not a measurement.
{"formula": "RbInZrF6", "space_group": "P-31c", "property": "Bader charges", "method": {"name": "r²SCAN, with Bader's analysis of the density", "program": "our DFT code", "known_error": "In our tests on over 100 crystals, our DFT code's and VASP's mean charges of an element differed by 0.01 e in the median, and by about 0.3 e at most, in perchlorates, where our DFT code's match a calculation with all the electrons."}, "notes": ["A Bader charge is not an oxidation state: in a salt it's usually smaller, and in an alloy it also counts how the atoms share the space.", "Our own script averages the atoms' charges, and gives any maximum of the density on a bond between two like atoms of a non-metal or metalloid to those atoms.", "The remaining notes are on the crystal's structure and ground state.", "The gap of a halide in r²SCAN is typically 25 to 35% too narrow, by our tests."], "structure": {"cell": {"a": 6.846, "c": 8.137}, "sites": [["Rb", "2c", "1/3", "2/3", 0.25], ["In", "2b", 0, 0, 0], ["Zr", "2d", "2/3", "1/3", 0.25], ["F", "12i", 0.0965, 0.4158, 0.6112]], "relaxed_in": "r²SCAN", "starting_structure": "a calculated one from the Alexandria database"}, "values": {"mean_charges_e": {"Rb": 0.92, "In": 0.96, "Zr": 2.86, "F": -0.79}, "mean_basin_volumes_Å3": {"Rb": 26.8, "In": 30.6, "Zr": 9.8, "F": 16.3}}, "ground_state": {"method": "r²SCAN", "program": "our DFT code", "energy_above_hull_meV_per_atom": 81, "magnetic_order": "none"}, "run_times": {"this_property": ["Our DFT code, r²SCAN single point with Bader charges (18 atoms, 150 k-points): 22 s on 4 vCPUs (Intel Xeon)."]}}